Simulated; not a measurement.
{"series": "Reductive elimination of H–F from MH3F, in the gas", "what_changes": "the central atom, M", "about": "These values are gathered from the members' own records, and the series may have further members that aren't given here. A pair of members is compared in the methods that have both. The methods disagree on it if two put it in opposite orders, each by more than any stated margin, and it's otherwise too close to tell if one is within that margin. Signs are counted likewise. A percentage is null where the mean size is within the margin. Agreement between methods doesn't show that they're right.", "quantities": [{"quantity": "the reaction's enthalpy at 298 K, in kJ/mol", "methods_and_checks": ["Single points, in Gaussian bases, on PBE0-D3(BJ) structures, with shared vibrational and spin–orbit terms. CCSD(T) is in a triple-zeta basis, with MP2's correction to quadruple zeta. A member may never have been made. The check that follows covers only the members that are marked as within it. On 16 measured enthalpies of reductive elimination (of H2, CH4, SiH4 or a halogen, mostly from groups 13 and 14), ωB97M-V is off by a mean of 11 kJ/mol (3.7%), and passes the marks that were set beforehand."], "members": [{"member": "SiH3F", "note": "It's within the check.", "ωB97M-V": 345.5, "PBE0-D3(BJ)": 351.1, "r²SCAN-D4": 369.3, "ωB97M(2)": 350.3, "CCSD(T)": 348.1}, {"member": "GeH3F", "ωB97M-V": 194.2, "PBE0-D3(BJ)": 202.1, "r²SCAN-D4": 218.7, "ωB97M(2)": 204.9, "CCSD(T)": 193.8}, {"member": "SnH3F", "ωB97M-V": 132.2, "PBE0-D3(BJ)": 130.5, "r²SCAN-D4": 146.1, "ωB97M(2)": 134.6, "CCSD(T)": 120.9}], "agreement": {"margin": 4.0, "all methods": {"on_each_member's_sign": {"agree": 3, "disagree": 0}, "on_each_pair's_order": {"agree": 3, "disagree": 0}}, "PBE0-D3(BJ) against ωB97M-V": {"on_each_member's_sign": {"agree": 3, "disagree": 0}, "on_each_pair's_order": {"agree": 3, "disagree": 0}, "mean_difference": 3.93, "mean_absolute_difference_as_percent_of_the_mean_size": 2.3, "mean_absolute_difference_in_changes_between_members_as_percent_of_their_mean_size": 4.5}, "r²SCAN-D4 against ωB97M-V": {"on_each_member's_sign": {"agree": 3, "disagree": 0}, "on_each_pair's_order": {"agree": 3, "disagree": 0}, "mean_difference": 20.7, "mean_absolute_difference_as_percent_of_the_mean_size": 9.3, "mean_absolute_difference_in_changes_between_members_as_percent_of_their_mean_size": 5.0}, "ωB97M(2) against ωB97M-V": {"on_each_member's_sign": {"agree": 3, "disagree": 0}, "on_each_pair's_order": {"agree": 3, "disagree": 0}, "mean_difference": 5.97, "mean_absolute_difference_as_percent_of_the_mean_size": 2.7, "mean_absolute_difference_in_changes_between_members_as_percent_of_their_mean_size": 3.9}, "CCSD(T) against ωB97M-V": {"on_each_member's_sign": {"agree": 3, "disagree": 0}, "on_each_pair's_order": {"agree": 3, "disagree": 0}, "mean_difference": -3.03, "mean_absolute_difference_as_percent_of_the_mean_size": 2.1, "mean_absolute_difference_in_changes_between_members_as_percent_of_their_mean_size": 6.5}}}, {"quantity": "the saddle point's enthalpy over the separate reactants at 298 K, in kJ/mol", "methods_and_checks": ["Single points, in Gaussian bases, on PBE0-D3(BJ) structures, with shared vibrational and spin–orbit terms. CCSD(T) is in a triple-zeta basis, with MP2's correction to quadruple zeta. A member may never have been made. The check that follows covers only the members that are marked as within it. A check on 9 measured activation energies (of β-hydride elimination from alkyls of B, Al and Ga, and of the decay of SiH4, Si2H6 and GeH4) missed its marks, as only 5 gave a saddle in PBE0. With ωB97M-V added for such saddles, 9 of the same cases give one, and ωB97M-V is off by a mean of 10 kJ/mol (6.3%), and most on Si2H6, whose saddle lies under its products. Its changes between like molecules are 83% off, and too few are clear for a verdict."], "members": [{"member": "SiH3F", "ωB97M-V": 358.5, "PBE0-D3(BJ)": 350.3, "r²SCAN-D4": 350.8, "ωB97M(2)": 367.8, "CCSD(T)": 372.1}, {"member": "GeH3F", "ωB97M-V": 251.6, "PBE0-D3(BJ)": 244.7, "r²SCAN-D4": 238.5, "ωB97M(2)": 260.2, "CCSD(T)": 258.2}, {"member": "SnH3F", "ωB97M-V": 214.0, "PBE0-D3(BJ)": 202.1, "r²SCAN-D4": 195.0, "ωB97M(2)": 217.3, "CCSD(T)": 213.2}], "agreement": {"margin": 4.0, "all methods": {"on_each_member's_sign": {"agree": 3, "disagree": 0}, "on_each_pair's_order": {"agree": 3, "disagree": 0}}, "PBE0-D3(BJ) against ωB97M-V": {"on_each_member's_sign": {"agree": 3, "disagree": 0}, "on_each_pair's_order": {"agree": 3, "disagree": 0}, "mean_difference": -9.0, "mean_absolute_difference_as_percent_of_the_mean_size": 3.3, "mean_absolute_difference_in_changes_between_members_as_percent_of_their_mean_size": 3.5}, "r²SCAN-D4 against ωB97M-V": {"on_each_member's_sign": {"agree": 3, "disagree": 0}, "on_each_pair's_order": {"agree": 3, "disagree": 0}, "mean_difference": -13.3, "mean_absolute_difference_as_percent_of_the_mean_size": 4.8, "mean_absolute_difference_in_changes_between_members_as_percent_of_their_mean_size": 7.8}, "ωB97M(2) against ωB97M-V": {"on_each_member's_sign": {"agree": 3, "disagree": 0}, "on_each_pair's_order": {"agree": 3, "disagree": 0}, "mean_difference": 7.07, "mean_absolute_difference_as_percent_of_the_mean_size": 2.6, "mean_absolute_difference_in_changes_between_members_as_percent_of_their_mean_size": 4.2}, "CCSD(T) against ωB97M-V": {"on_each_member's_sign": {"agree": 3, "disagree": 0}, "on_each_pair's_order": {"agree": 3, "disagree": 0}, "mean_difference": 6.47, "mean_absolute_difference_as_percent_of_the_mean_size": 2.5, "mean_absolute_difference_in_changes_between_members_as_percent_of_their_mean_size": 10.0}}}]}